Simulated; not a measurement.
{"formula": "EuAuSb", "space_group": "P6_3/mmc", "property": "a calculation that gave no result", "of": "relaxed structure and ground state", "method": {"name": "optB88-vdW", "program": "VASP 6.6.1", "in_general": "The crystal is relaxed with density functional theory in VASP, a plane-wave PAW code, using optB88-vdW, a nonlocal van der Waals functional, with spin. DFT starts from a learned potential's guess (PET-MAD or PET-OMat) where that lies near the starting structure, and from the starting structure too where the guess goes far. A few collinear magnetic orders are tried wherever a moment survives, and the relaxation keeps the starting symmetry unless such an order lowers it. All this is at 0 K, for perfectly ordered crystals, without zero-point energy, spin–orbit coupling or a Hubbard U. VASP gives the energies, forces and stresses, and our own optimiser moves the atoms and the cell, with the stress corrected for the finite cutoff."}, "notes": ["Its times may leave out other runs that it had begun."], "structure": {"relaxed_in": null, "starting_structure": "a measured one from the Crystallography Open Database", "before_relaxation": {"space_group": "P6_3/mmc", "cell": {"a": 4.669, "c": 8.486}, "sites": [["Eu", "2a", 0, 0, 0], ["Au", "2c", "1/3", "2/3", 0.25], ["Sb", "2d", "1/3", "2/3", 0.75]]}}, "notes_on_the_results": {"notes": ["The electrons did not reach self-consistency."]}, "run_times": {"this_calculation": ["VASP, optB88-vdW single point, 12 runs (spin-polarised): from 2.0 min (6 atoms, 196 k-points, light settings) to 38 min (12 atoms, 300 k-points) on 16 vCPUs, summing to 1.9 h.", "VASP, optB88-vdW single point (24 atoms, 48 k-points, spin-polarised, light settings): 41 min on 32 vCPUs (Intel Xeon).", "The learned potential PET-OMat, finite-difference Hessian to precondition DFT's relaxation (6 atoms): 11 s on 4 vCPUs (AMD EPYC).", "VASP, optB88-vdW relaxation (6 atoms, 196 k-points, spin-polarised, 7 steps): 11 min on 16 vCPUs (Intel Xeon).", "VASP, optB88-vdW single point with band energies, with its SCF unconverged, 2 runs (6 atoms, 600 k-points, spin-polarised): 22 to 75 min each on 16 vCPUs (AMD EPYC).", "VASP, check of an input that wasn't run, unfinished: 3 s on 16 vCPUs (AMD EPYC).", "Together these used 81 vCPU-hours."]}}